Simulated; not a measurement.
{"formula": "Y2(CO3)3", "space_group": "I2_13", "property": "lattice thermal conductivity", "of": {"temperature_K": 600}, "method": {"name": "the phonons' Boltzmann equation with three-phonon, four-phonon and isotope scattering, and wave-like tunnelling between branches, on forces from r²SCAN", "program": "The DFT code, phono3py 4.13 and FourPhonon 1.3, with our own scripts for the force constants", "known_error": "In our tests near 300 K, some in PBEsol, crystals that were too anharmonic for this method or had imaginary modes came out at 0.3 to 4 times the measured value."}, "notes": ["The crystal is taken as perfectly ordered, and any mixing of its elements on one kind of site, as in a solid solution, would usually lower the conductivity, and greatly if their masses differ widely.", "An element's sites are numbered in the order in which the structure lists them.", "Wavevectors q are in the reciprocal axes of the conventional cell.", "The remaining notes are on the crystal's structure and ground state.", "The gap in r²SCAN is typically 20 to 30% too narrow, by our tests."], "caution": "Some of these results are doubtful; see the notes after them.", "values": {"conductivity_W_per_m_K": null}, "structure": {"cell": {"a": 9.12}, "sites": [["Y", "8a", 0.0281, 0.0281, 0.0281], ["C", "12b", 0.3371, 0, 0.25], ["O", "12b", 0.4778, 0, 0.25], ["O", "24c", 0.0032, 0.3723, 0.2694]], "relaxed_in": "r²SCAN", "starting_structure": "a guess, made by putting other elements into another crystal's structure, and relaxing or resizing it with learned potentials"}, "ground_state": {"method": "r²SCAN", "program": "dft", "energy_above_hull_meV_per_atom": 0, "magnetic_order": "none"}, "notes_on_the_results": {"notes": ["The conductivity isn't settled, since the calculation gives its phonons a mean width of 26.5% of their frequencies, counting none as over 100%, which is too wide for the method, whose limit is 8%. That width may be the method's error, since the crystal has stiff bonds, with phonons up to 1602 cm⁻¹, and where such bonds swing, as in a molecular ion, this method can overstate four-phonon scattering. Without four-phonon scattering, whose calculated rates are unsure once they are so high, the mean width would be 7.0%. The fitted force constants give no imaginary phonon.", "The solution itself came to 0.74 W/(m K), as a mean over directions. That and the figures below may be far off, and count as no values. In our tests, crystals that were too anharmonic mostly came out at 0.4 to 0.9 times their measured conductivities, but CuI at 4 times. The force constants were fitted to the forces in 50 randomly displaced supercells, with Born charges found by perturbation theory with r²SCAN.", "The heat capacity is 2.49 MJ/(m³ K). In displacements as large as classical thermal motion's, the cubic forces are 18% of the harmonic ones. The strongest bonds set that figure, which says little of a loosely held atom. Over all the modes, most of which carry little heat, the phonons' widths are on average 26.5% of their frequencies, and would be 7.0% without four-phonon scattering. Four-phonon collisions make 55% of the scattering of those that carry the heat.", "Half of the heat is carried by phonons below 96 cm⁻¹, and nine tenths below 749, in a spectrum that reaches 1602 and whose widest gap runs from 1141 to 1478. Half is carried by free paths of over 0.27 nm, in modes that hold 4.2% of the heat capacity. Half is carried by phonons that are faster than 1.8 km/s, and half by those that live longer than 0.19 ps. These medians follow whichever modes still carry the heat, so more scattering can raise them.", "By frequency, in steps of 200 cm⁻¹ from zero, the shares of the heat are 60, 27, 0, 7, 0 and 3%, with 2% above 1200. By branch, counted from the lowest at each wavevector, the first 6 carry 20, 12, 10, 3, 2 and 3%, and the other 78 together 50%.", "These are the 8 modes with the largest shares of the heat on this mesh of 125 wavevectors, each with its number of equivalent wavevectors, its frequency, speed and lifetime, and their joint share: branch 1 at q = (1/5, 1/5, 0), ×12, 26 cm⁻¹, 2.4 km/s, 1.3 ps, 16.2%; branch 2 at q = (1/5, 1/5, 0), ×12, 40 cm⁻¹, 2.5 km/s, 0.56 ps, 7.4%; branch 3 at q = (1/5, 1/5, 0), ×12, 55 cm⁻¹, 3.9 km/s, 0.22 ps, 6.9%; branch 2 at q = (2/5, 1/5, 1/5), ×24, 54 cm⁻¹, 2.1 km/s, 0.20 ps, 2.6%; branch 1 at q = (2/5, 0, 0), ×6, 35 cm⁻¹, 2.2 km/s, 0.35 ps, 1.5%; branch 44 at q = (3/5, 2/5, 1/5), ×24, 340 cm⁻¹, 2.0 km/s, 0.15 ps, 1.5%; branch 42 at q = (3/5, 2/5, 1/5), ×24, 289 cm⁻¹, 2.0 km/s, 0.14 ps, 1.3%; branch 6 at q = (2/5, 1/5, 1/5), ×24, 84 cm⁻¹, 1.9 km/s, 0.12 ps, 1.3%. The modes nearest Γ also stand for the longer waves that the mesh misses, so their shares, and those of the lowest frequencies, depend on the mesh. The four-phonon rates are sampled at random, so the lifetime and share of a mode that is scattered mostly that way can be far off.", "It would be 27% higher without four-phonon scattering, the same with one isotope of each element, and the same by relaxation times, which treat every collision as resisting the flow. Tunnelling between modes gives 88% of it, or 0.65 W/(m K), which is left out of the shares of the heat above. In grains of 100 nm, whose walls scatter every phonon, it is 0.74 W/(m K), or 100% as much. That includes 0.65 W/(m K) of tunnelling, which was calculated again with the walls' scattering added to the modes' widths. Of the heat in those grains, tunnelling aside, half is carried below 101 cm⁻¹ and nine tenths below 750, and the lowest three branches carry 42%. Tunnelling isn't calculated again for the mean values without four-phonon scattering and with one isotope of each element, but is held at 0.65 W/(m K).", "By the fitted force constants, the lowest optical mode at Γ is 58 cm⁻¹, with 86% of its kinetic energy on O (81% on O2) and 14% on C; and the lowest mode of the waves that double the cell, at N, is 49 cm⁻¹, with 69% of its kinetic energy on O (63% on O2), 19% on Y and 13% on C. A mode can be low because its atoms are heavy, so these shares needn't show which atom is held most loosely.", "At 600 K its phonons are strongly damped. Heat then also shifts their frequencies, which is left out, and can change the value by a third or more. The widths and the four-phonon share may be too high, and the conductivity too low, since the crystal has stiff bonds, with phonons up to 1602 cm⁻¹, and where such bonds swing, as in a molecular ion, this method can overstate four-phonon scattering.", "A separate calculation of its harmonic spectrum, by frozen waves, found no imaginary mode at its own wavevectors."]}, "run_times": {"this_property": ["Drawing of randomly displaced supercells: 3 s on 4 vCPUs (AMD EPYC).", "r²SCAN single point, 50 runs: from 7 s (84 atoms, 4 k-points) to 37 s (112 atoms, 4 k-points) on 16 vCPUs, summing to 11 min.", "r²SCAN single point, 4 runs: from 12 s to 18 s (both of those: 84 atoms, 2 k-points) on 4 vCPUs (AMD EPYC), summing to 56 s.", "r²SCAN DFPT permittivity and Born charges with their ground state (28 atoms, 3×3×3 k-mesh, further k-points of its own for the field's response): 14 s on 16 vCPUs (AMD EPYC).", "phono3py and FourPhonon, phonon Boltzmann transport with three-phonon scattering and randomly sampled four-phonon processes, after a fit of force constants to given forces (28 atoms, 125 three-phonon q-points): 88 s on 16 vCPUs (AMD EPYC).", "Together these used 3.4 vCPU-hours."]}}